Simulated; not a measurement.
{"formula": "CuInO2", "space_group": "P6_3/mmc", "property": "self-trapping of a carrier as a small polaron", "of": {"carrier": "hole"}, "method": {"name": "r²SCAN supercell at one k-point, searched from several distortions in PBEsol, with the carrier's self-interaction avoided by taking its energy from an orbital of the distorted, neutral cell and its forces from a run with a twentieth of it", "program": "VASP 6.6.1, with our DFT code for the permittivities", "known_error": "In 34 cases in oxides and halides, of which only three were free holes, it agreed with measurement on whether a carrier traps itself."}, "notes": ["A starting distortion around a single atom was calculated for Cu and O, and for no other element.", "The remaining notes are on the crystal's structure and ground state.", "r²SCAN binds monovalent Cu in oxides too weakly against divalent Cu and the metal, by about 0.1 eV for each Cu atom in our test against measurement. So it makes Cu₂O unstable against CuO and Cu, though the real one is stable.", "r²SCAN puts Cu's and Ag's filled d levels too high, so such a compound's gap is typically 0.8 to 1.5 eV too narrow, and can close."], "values": {"trapping_energy_eV": 0.0}, "structure": {"cell": {"a": 3.307, "c": 11.545}, "sites": [["Cu", "2c", "1/3", "2/3", 0.25], ["In", "2a", 0, 0, 0], ["O", "4f", "1/3", "2/3", 0.0916]], "relaxed_in": "r²SCAN", "starting_structure": "a calculated one from the Open Quantum Materials Database"}, "ground_state": {"method": "r²SCAN", "program": "our DFT code", "energy_above_hull_meV_per_atom": 21, "magnetic_order": "none"}, "notes_on_the_results": {"notes": ["The supercell has 72 atoms, and its images lie 9.9 Å apart. In that cell, at one mean-value k-point, away from Γ, VASP relaxed four starting distortions with PBEsol, in which none bound the hole, and then the likeliest of them with r²SCAN. In r²SCAN, at that k-point, the undistorted cell's highest filled orbital is 91% on Cu and 9% on O, counting only what lies within spheres about the atoms.", "No self-trapped hole was found. From the likeliest starting structure it spread too far to count as localised in both functionals, even when the forces that it exerts on the atoms were artificially increased. So the trapping energy is given as 0. A large polaron, wider than the cell, isn't ruled out."]}, "run_times": {"this_property": ["Our DFT code, r²SCAN single point (8 atoms, 98 k-points): 5 s on 4 vCPUs (AMD EPYC).", "Our DFT code, r²SCAN DFPT Γ-point phonons, permittivity and Born charges with their ground state (8 atoms, 300 k-points, further k-points of its own for the field's response): 36 s on 16 vCPUs (AMD EPYC).", "pydefect, finite-size charge corrections: 2 s on 4 vCPUs (Intel Xeon)."]}}